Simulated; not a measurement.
{"formula": "TiVZn", "space_group": "P2_1/m", "property": "electric field gradients and quadrupole couplings", "method": {"name": "r²SCAN", "program": "dft", "known_error": "In our tests on 74 crystals, none a known magnet or with a U, 83 quadrupole couplings lay typically 10% from the measured ones, but small ones can be far off, and in four salts with nearly degenerate d orbitals Fe's Mössbauer splittings were mostly 1.6 to 3 times too large."}, "notes": ["The gradients are for atoms at rest. Vzz is the tensor's principal value of largest size. A coupling is the size of eQVzz/h, for the isotope's tabulated quadrupole moment Q (Stone, IAEA, INDC(NDS)-0833, 2021).", "The gradients are those of the magnetic state, whose order, uneven filling of the orbitals or slight distortion can give a site a gradient or an asymmetry that the structure's symmetry forbids. Where it makes a site's atoms differ, the largest is given. An NQR line leaves out the hyperfine field of that order, which would split it.", "The remaining notes are on the crystal's structure and ground state.", "r²SCAN can give a metal moments that are too large, or that the real one lacks, and can choose the wrong order."], "caution": "Some of these results are doubtful; see the notes after them.", "values": {"sites": {"Ti": {"Vzz_1e21_V_per_m2": -2.76, "asymmetry": 0.42, "isotope": "49Ti", "quadrupole_coupling_size_MHz": 16.5, "highest_NQR_line_MHz": 3.47}, "V": {"Vzz_1e21_V_per_m2": 2.01, "asymmetry": 0.12, "Vzz_axis": "at 60° to its shortest bond (to V)", "isotope": "51V", "quadrupole_coupling_size_MHz": 2.52, "highest_NQR_line_MHz": 0.54}, "Zn": {"Vzz_1e21_V_per_m2": 3.93, "asymmetry": 0.36, "isotope": "67Zn", "quadrupole_coupling_size_MHz": 11.6, "highest_NQR_line_MHz": 3.4}}}, "structure": {"cell": {"a": 2.81, "b": 4.318, "c": 7.423, "beta": 94.25}, "sites": [["Ti", "2e", 0.0059, 0.25, 0.2462], ["V", "2e", 0.664, 0.25, 0.5688], ["Zn", "2e", 0.462, 0.25, 0.9084]], "relaxed_in": "r²SCAN", "starting_structure": "a calculated one from the Alexandria database"}, "ground_state": {"method": "r²SCAN", "program": "dft", "energy_above_hull_meV_per_atom": 44, "magnetic_order": "antiferromagnetic"}, "notes_on_the_results": {"notes": ["By Löwdin's projections, V's d orbitals hold 4.02 electrons, and dxy + dx²−y² − (dxz + dyz)/2 − dz² is +0.01, with z along the axis of Vzz. These counts move charge from anions to cations, so they compare only between sites with like neighbours, and to about 0.03 electron. A positive imbalance makes Vzz more positive, but uneven p orbitals, which aren't counted, often outweigh it.", "At Ti and Zn, a coarser mesh of k-points may change the gradient by up to a quarter, or by 0.04 × 10²¹ V/m² where it is small."]}, "run_times": {"this_property": ["r²SCAN single point with electric field gradients, 2 runs (12 atoms, spin-polarised): 74 s (480 k-points) and 1.7 min (1,008 k-points) on 16 vCPUs (AMD EPYC).", "r²SCAN single point (12 atoms, 560 k-points, spin-polarised): 80 s on 16 vCPUs (AMD EPYC).", "Together these used 69 vCPU-minutes."]}}